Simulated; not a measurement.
{"formula": "SrO2", "space_group": "I4/mmm", "property": "the formation energy and the cohesive energy", "method": {"name": "the RPA on formation and cohesion, starting from the crystal as relaxed in r²SCAN", "program": "VASP 6.6.1", "as_run": ["VASP calculated the energy by the RPA, with exact exchange, on r²SCAN's orbitals, for the structure that r²SCAN relaxed, and moved no atom."], "by_quantity": ["formation energy, cohesive energy: RPA"], "in_general": "Exact exchange plus correlation in the random-phase approximation (RPA), on r²SCAN's orbitals, for the relaxed crystal, its elements and most free atoms, without vibrations. It takes metals and magnets. In our tests it missed 41 measured formation enthalpies by 0.05 eV per atom on average, and r²SCAN by 0.07. Twelve light insulators' cohesive energies were 0.1 to 0.4 eV per atom below the measurements in Goldzak et al. (2022). VASP gives the exchange and correlation energies. In a second check, our DFT code repeats them for the crystal and most elements, but no free atom. Our own scripts combine and extrapolate runs with several cutoffs, k-meshes, boxes and frozen cores.", "caveats": ["In our tests the RPA bound most nonmagnetic oxides and fluorides too weakly, usually by under 0.1 eV per atom, and at worst by about 0.2.", "The error is judged from the changes with the k-mesh and from tests against a second program. The cohesive energy's error also has an allowance for the free atoms, which is largest, and partly a guess, for an open d shell. Both errors leave out the RPA's own error.", "The RPA's orbitals, r²SCAN's and not PBEsol's, were chosen here partly because they matched measured energies and volumes slightly better, in tests that may have included this crystal."]}, "notes": ["VASP calculated the energy by the RPA, with exact exchange, on r²SCAN's orbitals, for the structure that r²SCAN relaxed, and moved no atom.", "The error is judged from the changes with the k-mesh and from tests against a second program. The cohesive energy's error also has an allowance for the free atoms, which is largest, and partly a guess, for an open d shell. Both errors leave out the RPA's own error. Between two forms of one formula the elements cancel, which usually leaves an error of 0.01 to 0.025 eV per atom. The calculations went as far as 125 k-points for SrO₂."], "values": {"formation_energy_by_the_RPA_in_eV_per_atom": -2.17, "cohesive_energy_by_the_RPA_in_eV_per_atom": 4.31}, "structure": {"cell": {"a": 3.538, "c": 6.675}, "sites": [["Sr", "2a", 0, 0, 0], ["O", "4e", 0, 0, 0.3885]], "relaxed_in": "r²SCAN", "starting_structure": "a measured one from the Crystallography Open Database"}, "notes_on_the_results": {"notes": ["Formation energy by the RPA: −2.17 ± 0.03 eV per atom, from fcc Sr (space group Fm-3m) and O₂ molecules, whose energies were found beforehand. Solid Sr is as r²SCAN+rVV10 relaxed it.", "r²SCAN itself gives a formation energy of −2.088 eV per atom. In our tests the RPA bound most nonmagnetic oxides and fluorides too weakly, usually by under 0.1 eV per atom, and at worst by about 0.2.", "Cohesive energy by the RPA: 4.31 ± 0.05 eV per atom, from free atoms, without zero-point motion. For comparison, it gives 1.53 for fcc Sr and 2.46 for O₂ molecules, in eV per atom.", "r²SCAN itself gives a cohesive energy of 4.58 eV per atom. On the same structure as the RPA, exact exchange alone gives 2.2 eV per atom."], "on_the_method": {"uncertainty_of_the_calculation": {"formation energy": "0.03 eV per atom", "cohesive energy": "0.05 eV per atom"}}}, "run_times": {"this_calculation": ["Choice of k-meshes: 2 s on 4 vCPUs (AMD EPYC).", "VASP, r²SCAN ground state, 4 runs (3 atoms): from 11 s (3×3×3 k-mesh) to 28 s (864 k-points) on 16 vCPUs, summing to 65 s.", "VASP, RPA@r²SCAN total energy with its ground state (3 atoms, 3×3×3 k-mesh, 540 eV cutoff, all bands, 360 eV response cutoff): 4.1 min on 16 vCPUs (Intel Xeon).", "VASP, RPA@r²SCAN total energy at reduced cutoffs with its ground state, 3 runs (3 atoms, 400 eV cutoff, bands to 220 eV, 150 eV response cutoff): from 24 s (3×3×3 k-mesh) to 1.9 min (5×5×5 k-mesh) on 16 vCPUs (Intel Xeon), summing to 3.0 min.", "Together these used 2.2 vCPU-hours."]}}